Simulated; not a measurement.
{"material": "amorphous Sr₀.₇Al₀.₃O₀.₉₉N₀.₁₁ on Ge", "family": "amorphous insulators on silicon, germanium and other cubic channels", "design": {"channel": "Ge", "host": "Sr", "guest": "Al", "share": 0.3, "nitrogen": 0.1}, "what": "band alignment of amorphous Sr₀.₇Al₀.₃O₀.₉₉N₀.₁₁ and Ge(001), as the mean of 10 stacks", "method": "A stack is periodic, with two abrupt interfaces on Ge(001), and has no native oxide, interlayer or hydrogen. No fixed charge is added. The insulator has just enough extra anions to take the electrons of the faces' cut bonds. The insulator was melted and quenched between the faces by the learned potential PET-MAD, with every mass set to 25 u, under restraints that keep the channel whole, its back bonds free of anions, the anions apart and the film unpolarised. Then r²SCAN relaxed it for up to about eight steps at one k-point, with the channel's inner planes held, and lined up the two sides by the potentials at their atoms. The insulator's edges are medians over 6 cells of the glass alone, which PET-MAD quenched and r²SCAN relaxed. They are from PBE0 with 1/ε∞ of exact exchange, in one snapshot of PET-MAD's zero-point and 300 K vibrations. The channel's edges are HSE06's at r²SCAN's lattice, with the valence edge raised as spin–orbit coupling raises r²SCAN's. The code is our DFT code, but for the channel's lattice and spin–orbit shift and the glass's ε∞, which are VASP's. VASP is version 6.6.1, in our patched build r9 for the channel, and our patched build r10 for the permittivity. Stacks and cells of the glass are tested by their structures, with limits of our own, and those that fail are left out of the means. A stack fails if no chain of bonds leads through its insulator, if it holds a molecule of N₂, or if it partly crystallised. A cell of the glass fails for either of the last two reasons, and also counts as partly crystallised if neighbouring cations' bond-order vectors q₆ overlap by over 0.5 on average. One with a bond between two anions is also run in r²SCAN on 2×2×2 k-points, and fails unless it has a gap of at least 0.5 eV there. Any that fail several tests are counted under only one. The method's own check against measurements was made without these tests. PET-MAD gives forces in two ways, as the gradient of its energy and by a quicker direct prediction, which needn't agree with it. The glass alone was quenched with the gradient. The stacks, and the glasses in the method's own check against measurements, were quenched with the direct forces. On average, the middles of the stacks' films are 91% as dense as the glass. In 3 of the 10 stacks that count, the film has a bond between two anions. In 2 of the 10 stacks that count, the potential bends inside the channel as if that had lost electrons to the film. The optical permittivity is from r²SCAN in VASP.", "check_against_measurements": {"summary": "This method failed its check, against internal photoemission from one group on 12 channels and photoemission from seven groups on silicon. Between channels, a change in the insulator's conduction edge over the channel's valence edge was 0.68 eV off (root mean square), where 0.5 was allowed and predicting no change gives 0.70. A change of insulator was 0.69 eV off for electrons, against 0.64, and 0.87 for holes, against 0.92. Without silica, both were about twice as far off as predicting no change. Against internal photoemission, the conduction edges of insulators other than silica lay 0.5 eV too low on silicon, on average, and 0.5 eV too high on germanium. Barriers for holes were 0.7 eV too high on average, and Al₂O₃'s and HfO₂'s on silicon 0.9 to 2.3 eV too high. Nine of the alloy channels weren't compared, SiGe among them. The channel's gap, which the barrier for electrons subtracts, is unchecked, as are the density, the permittivity and the bonds.", "properties": {}}, "caveats": ["The potential feels no long-range field, and it sets where the ions near the interface end up, and so the interface's dipole. Melting eight pairs again in r²SCAN moved their mean barriers by up to 0.7 eV, and the standard errors leave that out.", "A stack has a gap if r²SCAN gives it over 0.3 eV at its one k-point. The others are averaged in, and the mean is unsound if they are the majority.", "By our own rule, a cell is partly crystallised if its cations' strongest Bragg peak is over half a perfect crystal's. Glassy ones have 0.15 to 0.4 of it, and some lie between.", "The hybrid's gaps of these glasses can miss those of real films by about 2 eV either way. Silica's is 9.9 eV against a measured 8.9 (Afanas'ev and Stesmans, 2000)."], "percent_of_stacks_with_a_gap": 50.0, "channel_gap_ev": 0.618, "values": {"electron_barrier_ev": 1.724, "hole_barrier_ev": 1.571, "insulator_gap_ev": 3.913, "density_g_cm3": 4.067, "optical_permittivity": 3.266}, "standard_errors_of_sampling": {"electron_barrier_ev": 0.194, "hole_barrier_ev": 0.257, "insulator_gap_ev": 0.318, "density_g_cm3": 0.05, "optical_permittivity": 0.025}, "standard_deviation_between_stacks_ev": 0.446, "with_the_glass_edges_from": {"r2scan": {"electron_barrier_ev": 1.022, "hole_barrier_ev": 0.346}, "hse06": {"electron_barrier_ev": 1.227, "hole_barrier_ev": 0.943}, "dielectric_dependent_pbe0_at_rest": {"electron_barrier_ev": 1.694, "hole_barrier_ev": 1.635}}, "tests_of_the_structures": {"stacks": {"calculated": 10, "passed": 10}, "cells_of_the_glass": {"calculated": 6, "passed": 6}}, "definitions": "The barrier for holes is the channel's valence edge less the insulator's, and that for electrons is the insulator's conduction edge less the channel's. By our own rule, the glass's valence edge passes over one filled level for every 20 anions, which in oxides usually puts it 0.2 to 0.7 eV under the highest, and with nitrogen can put it further. Its conduction edge passes over up to as many empty levels that are spread over fewer than ten atoms.", "run_times": ["r²SCAN and HSE06 on the channel's crystal in our DFT code (8 atoms): 44 s on 16 vCPUs (Intel Xeon).", "melt and quench of the insulator on the channel with PET-MAD, 10 runs (237 atoms): 472 to 1,606 s each on 16 vCPUs (AMD EPYC, Intel Xeon).", "r²SCAN relaxation of the stack in our DFT code, 10 runs (237 atoms): 484 to 1,150 s each on 16 vCPUs (AMD EPYC, Intel Xeon).", "melt, quench and vibrations of the glass with PET-MAD, on its energy's gradient, 6 runs (111 atoms): 2,372 to 3,263 s each on 4 vCPUs (AMD EPYC, Intel Xeon).", "r²SCAN relaxation of the glass in our DFT code, 6 runs (111 atoms): 110 to 718 s each on 16 vCPUs (AMD EPYC, Intel Xeon).", "levels of the glass in our DFT code, once with HSE06 and twice with dielectric-dependent PBE0, 6 runs (111 atoms): 264 to 877 s each on 16 vCPUs (AMD EPYC, Intel Xeon)."]}